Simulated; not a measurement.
{"formula": "Ca", "space_group": "Fm-3m", "property": "sound speeds, the Debye temperature, and rough estimates of the thermal conductivity", "method": {"name": "Christoffel's equation for sound, starting from the crystal as relaxed in AM05", "program": "VASP 6.6.1", "run_in": "AM05", "by_quantity": ["Debye temperature, longitudinal speed of sound, transverse speed of sound: AM05, from the elastic constants"], "in_general": "The elastic constants, from strained cells in the ground state's own method, give the speeds and the Debye temperature. Cahill's model gives the conductivity of a glass, and Slack's formula a rough one for the crystal, with no scattering calculated and the anharmonicity guessed from Poisson's ratio. In our test on 51 measured crystals, with r²SCAN's elastic constants, Slack's was typically off by a factor of 2.6, either way. The ground state's own program gives the stresses. Our own scripts fit the elastic constants to them, and apply the published formulas."}, "values": {"longitudinal_sound_speed_of_a_polycrystal_in_km/s": 4.2, "shear_sound_speed_of_a_polycrystal_in_km/s": 2.26, "Debye_mean_of_the_sound_speeds_in_km/s": 2.46, "highest_sound_speed_in_any_direction_in_km/s": 4.68, "lowest_sound_speed_in_any_direction_in_km/s": 1.57, "acoustic_impedance_of_a_polycrystal_in_MRayl": 6.8, "Debye_temperature_from_the_elastic_constants_in_K": 212, "least_lattice_thermal_conductivity_at_300_K_by_Cahill's_model_in_W/(m_K)": 0.39, "lattice_thermal_conductivity_at_300_K_by_Slack's_formula_in_W/(m_K)": null}, "structure": {"cell": {"a": 5.485}, "sites": [["Ca", "4a", 0, 0, 0]], "relaxed_in": "AM05", "starting_structure": "a measured one from the Crystallography Open Database"}, "notes_on_the_results": {"notes": ["Sound, from the elastic constants by VASP's AM05: in a polycrystal 4.20 km/s lengthwise and 2.26 in shear, from a bulk modulus of 17.4 GPa, a shear modulus of 8.3 GPa and a density of 1.61 g/cm³. Its acoustic impedance is 6.8 MRayl.", "The three waves' speeds in km/s are 3.75, 2.89 and 2.89 along a. Over all directions they range from 1.57 to 4.68.", "Debye temperature: 212 K, from a mean speed of 2.46 km/s, which is over the single crystal's directions and weights the slowest waves most.", "Cahill's model gives 0.39 W/(m K) at 300 K for the conductivity that its lattice would have as a glass, which is roughly the least that it could have.", "In AM05 it is a metal, whose electrons carry and scatter heat, so Slack's estimate is left out."]}, "run_times": {"this_calculation": ["The learned potential PET-OMat, finite-difference Hessian to precondition DFT's relaxation, 2 runs (1 atom): 1 s each on 4 vCPUs (AMD EPYC).", "VASP, AM05 relaxation in a fixed cell for the elastic constants, 2 runs (1 atom, 21×21×21 k-mesh, 1 step): 52 to 55 s each on 16 vCPUs (AMD EPYC).", "Together these used 29 vCPU-minutes."]}}